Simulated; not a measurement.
{"formula": "V1.75Ga0.25O3", "space_group": "C2/c", "property": "random alloy", "of": {"alloy": "(V1-xGax)2O3", "x": 0.125}, "method": {"name": "r²SCAN+U (U = 1 eV on V) on a special quasirandom cell of 60 atoms, at 0 K and without the entropy of mixing; the gap is HSE06's without spin–orbit coupling, from that cell's highest filled level to its lowest empty one", "program": "The DFT code, and icet 4.0 for the arrangement", "known_error": "In our tests on seven magnetic oxides of Ti or V, HSE06's gap was 0.9 to 2.2 eV wider than the measured one."}, "notes": ["The gap is that of one small arrangement, whose outermost levels may lie on a few atoms, so it can differ in a larger cell.", "r²SCAN+U can choose the wrong magnetic order for an end member, or give one to a crystal that really has none.", "The cell holds only 3 Ga atoms, so it is a rough stand-in for a random alloy.", "The distances are means over each shared site's 6 nearest atoms.", "The formation energy is relative to V's fitted energy, α-Ga and O₂'s fitted energy."], "structure": {"cell": {"a": 8.633, "b": 5.085, "c": 5.51, "beta": 123.3}, "sites": [[{"V": 0.875, "Ga": 0.125}, "8f", 0.0973, 0.2478, 0.0518], ["O", "4e", 0, 0.0674, 0.25], ["O", "8f", 0.1523, 0.3999, 0.756]], "relaxed_in": "r²SCAN+U", "starting_structure": "one between the relaxed V2O3 and Ga2O3, both begun in the structure of V2O3, which is a measured one from the Crystallography Open Database"}, "values": {"band_gap_eV": 2.23, "mixing_energy_meV_per_atom": 9.6, "interaction_parameter_eV_per_shared_site": 0.22, "formation_energy_eV_per_atom": -2.462, "net_spin_moment_μB_per_atom": null, "mean_sizes_of_spin_moments_in_atomic_spheres_μB": {"V": 1.47}, "density_g_per_cm3": 5.08, "volume_Å3_per_atom": 10.11, "volume_above_vegards_law_percent": 0.3, "mean_nearest_neighbour_distances_Å": {"V–O": 2.03, "Ga–O": 2.02}}, "ground_state": {"method": "r²SCAN+U", "program": "dft", "energy_above_hull_meV_per_atom": 14}, "notes_on_the_results": {"notes": ["Among measured and predicted phases the hull is of V2O3 (C2/c) and GaVO3 (C2/c), and lies 4 meV per atom below the end members in this structure, from which the mixing energy is taken.", "The cell's spins were started in the antiferromagnetic order that was found for V2O3, with its ions' orbitals filled as in the end members. No other start was tried, so a lower state may exist, and a real alloy's spins may be disordered. The mixing energy is taken from each end member's own lowest state, which for Ga2O3 has no moments.", "The cell's net moment of 0.03 μB per atom doesn't count as a value, since it depends on how this one arrangement shares the atoms between the two directions of spin.", "The structure is the supercell's average, in V2O3's symmetry, and the atoms lie up to 0.10 Å from its sites. A learned potential took the relaxation's first steps, and DFT finished it."]}, "run_times": {"this_property": ["r²SCAN+U single point, 13 runs: from 5 s (10 atoms, 320 k-points, light settings) to 16 s (10 atoms, 108 k-points, spin-polarised) on 4 vCPUs, summing to 2.4 min.", "r²SCAN+U single point, 12 runs (spin-polarised): from 6 s (20 atoms, 200 k-points, light settings) to 26 s (20 atoms, 160 k-points, light settings) on 16 vCPUs, summing to 2.5 min.", "r²SCAN+U search for the lowest filling of the orbitals, 3 runs (spin-polarised, light settings): from 11 s (20 atoms, 18 k-points) to 63 s (10 atoms, 3×3×3 k-mesh) on 4 vCPUs, summing to 97 s.", "r²SCAN+U relaxation (10 atoms, 432 k-points, spin-polarised, 5 steps): 16 s on 4 vCPUs (Intel Xeon 6975P-C).", "r²SCAN+U relaxation, 4 runs (spin-polarised): from 18 s (20 atoms, 90 k-points, 10 steps) to 31 s (20 atoms, 90 k-points, 12 steps) on 16 vCPUs (AMD EPYC), summing to 98 s.", "r²SCAN+U single point with band energies, 5 runs (20 atoms, 200 k-points, spin-polarised): from 7 s (bands at 8 k-points) to 27 s (bands at 198 k-points) on 16 vCPUs (AMD EPYC), summing to 78 s.", "The learned potential PET-MAD, first guess at the structure, which DFT may not use (20 atoms): 14 s on 4 vCPUs (AMD EPYC).", "r²SCAN single point, 3 runs: from 13 s (10 atoms, 384 k-points) to 19 s (20 atoms, 60 k-points, spin-polarised) on 4 vCPUs (AMD EPYC), summing to 49 s.", "r²SCAN single point (20 atoms, 200 k-points): 9 s on 16 vCPUs (AMD EPYC).", "r²SCAN relaxation, 2 runs (20 atoms): 7 s (36 k-points, 2 steps) and 8 s (60 k-points, 5 steps) on 16 vCPUs (AMD EPYC).", "r²SCAN relaxation (20 atoms, 48 k-points, 8 steps): 21 s on 4 vCPUs (AMD EPYC).", "r²SCAN single point with band energies (10 atoms, 384 k-points, bands at 199 k-points): 10 s on 16 vCPUs (AMD EPYC).", "r²SCAN single point with band energies, 2 runs (10 atoms, 384 k-points): 14 s (bands at 32 k-points) and 14 s (bands at 27 k-points) on 4 vCPUs (AMD EPYC).", "The learned potential PET-OMat, relaxations of the shaken end members, with the choice of their supercell (60 atoms): 35 s on 4 vCPUs (AMD EPYC).", "icet and the learned potential PET-OMat, search for a special quasirandom structure, and its relaxation to start DFT from (60 atoms): 27 s on 4 vCPUs (AMD EPYC).", "r²SCAN+U relaxation, unconverged (60 atoms, 36 k-points, spin-polarised, 6 steps): 6.8 min on 16 vCPUs (AMD EPYC).", "r²SCAN+U relaxation (60 atoms, 36 k-points, spin-polarised, 4 steps): 3.7 min on 16 vCPUs (AMD EPYC).", "r²SCAN+U single point (60 atoms, 64 k-points, spin-polarised): 3.9 min on 16 vCPUs (AMD EPYC).", "r²SCAN+U single point with band energies, 2 runs (60 atoms, 64 k-points, spin-polarised): 5.5 min (bands at 69 k-points) and 7.8 min (bands at 155 k-points) on 16 vCPUs (AMD EPYC).", "HSE06 single point with band energies (60 atoms, 12 k-points, bands at 4 k-points, spin-polarised): 4.1 min on 32 vCPUs (AMD EPYC).", "Together these used 12 vCPU-hours.", "Its runs, timed or not, include those on its pure end members."]}}